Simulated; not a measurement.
{"formula": "Ba2UTiTe7", "space_group": "Pnma", "property": "relaxed structure and formation energy", "method": {"name": "r²SCAN+rVV10", "program": "dft", "known_error": "On compounds of Pa to Cm in our tests, with or without rVV10, it missed over 50 measured formation enthalpies by 0.07 to 0.08 eV per atom and 147 volumes by 2.2% on average. Its competing phases and elements may have used any of our builds. Put on one zero, their energies agreed within 0.13 meV per atom in nine of ten, but about one magnetic run in fifty ended in another state."}, "notes": ["A learned potential took the relaxation's first steps, and DFT finished it. No distortion of lower symmetry was looked for, except any that an order of spins or orbitals brings, so the crystal may be unstable against one.", "The values with spin–orbit coupling rest on a further run, with no atom moved and the spins started along c. All the others leave it out. With Pa to Cm we haven't tested the coupling's effect on the formation energy against measurement, and it can differ much between functionals and between programs.", "The hull is built from a list of measured and predicted phases of these elements, in the same method. Most of those were relaxed by a learned potential and then loosely by DFT, which in a few left the potential's cell as it was.", "In our tests the cohesive energies of 22 transition metals missed by 0.4 eV per atom on average, and a compound carries its elements' errors in proportion.", "In our tests the cohesive energies of Th to Cm missed by up to 1 eV per atom.", "The states at the Fermi level are averaged over about 0.1 eV.", "A label such as Ba1 counts that element's sites, in the structure's order.", "The formation energy is relative to bcc Ba, α-U, ω-Ti (lower in r²SCAN+rVV10 than its usual form) and trigonal Te.", "Our list of phases has no other structure of this formula, so none was compared.", "A partly filled 5f shell has several states in r²SCAN, and a calculation can end in one that is up to 0.1 eV per atom above the lowest, with another gap and another ranking of the magnetic orders. In our tests, r²SCAN's volumes for metals with moments on uranium ran from 4% too small to 7% too large.", "The moments on uranium are the spins alone, without the orbital moment, which opposes the spin and is usually as large or larger. The real moments on uranium, and their order, may be quite different, and in many such metals they vanish.", "Uranium has no stable isotope, so this crystal is radioactive.", "DFT can miss strong correlation in the 5f bands of uranium, so the real states at the Fermi level may be quite different.", "r²SCAN+rVV10 can give a metal moments that are too large, or that the real one lacks, and can choose the wrong order."], "caution": "Some of these results are doubtful; see the notes after them.", "values": {"formation_energy_eV_per_atom": -1.295, "energy_above_hull_meV_per_atom": 0, "cohesive_energy_eV_per_atom": 4.29, "band_gap_eV": 0.0, "states_at_fermi_level_per_eV_per_atom": 0.3, "unenhanced_sommerfeld_coefficient_mJ_per_K2_per_mol_of_atoms": 0.7, "density_g_per_cm3": 6.59, "volume_Å3_per_atom": 33.28, "magnetic_order": "ferromagnetic", "kind_of_order_is_decided_in_this_method": false, "net_moment_μB_per_formula_unit": 2.4, "formation_energy_with_spin_orbit_eV_per_atom": -1.29, "band_gap_with_spin_orbit_eV": 0.0, "states_at_fermi_level_with_spin_orbit_per_eV_per_atom": 0.28, "dimensions_of_bonding": 3, "is_polar": false, "nearest_neighbours_Å": {"Ti–Te": 2.8, "Te–Te": 3.08, "U–Te": 3.13, "Ba–Te": 3.55}, "neighbours": {"Ba1 and Ba2": "10 Te at 3.55 to 3.79 Å", "U": "8 Te (5 at 3.13, 1 at 3.14 and 2 at 3.31 Å)", "Ti": "6 Te (2 at 2.80, 2 at 2.83 and 2 at 2.84 Å) and 2 Ti at 3.09 Å [TiTe₆ octahedron, angles 86 to 94°]", "Te1 and Te3": "2 Ti at 2.83 to 2.84 Å (66° apart), 1 U at 3.13 to 3.14 Å and 3 Ba at 3.63 to 3.79 Å", "Te2": "2 Ti at 2.80 Å (67° apart), 2 U at 3.31 Å and 2 Ba at 3.58 and 3.61 Å", "Te4 and Te5": "2 Te at 3.08 to 3.10 Å, 1 U at 3.13 Å and 3 Ba at 3.55 to 3.64 Å"}, "shortest_distances_of_other_pairs_Å": {"U–Ti": 3.83}, "lowest_mixture_of_other_formulas": [{"formula": "BaUTe4", "space_group": "C2/m", "share_of_atoms": 0.545, "formation_energy_eV_per_atom": -1.255, "structure_is_from": "the Materials Project"}, {"formula": "TiTe2", "space_group": "P-3m1", "share_of_atoms": 0.273, "formation_energy_eV_per_atom": -0.83, "structure_is_from": "the Materials Project"}, {"formula": "BaTe", "space_group": "Fm-3m", "share_of_atoms": 0.182, "formation_energy_eV_per_atom": -2.114, "structure_is_from": "the Materials Project"}], "energy_above_that_mixture_meV_per_atom": 0}, "structure": {"cell": {"a": 12.619, "b": 6.185, "c": 18.762}, "sites": [["Ba", "4c", 0.0554, 0.25, 0.2254], ["Ba", "4c", 0.174, 0.25, 0.5591], ["U", "4c", 0.2076, 0.25, 0.8758], ["Ti", "4a", 0, 0, 0], ["Te", "4c", 0.178, 0.25, 0.0413], ["Te", "4c", 0.3624, 0.25, 0.4169], ["Te", "4c", 0.4591, 0.25, 0.6233], ["Te", "8d", 0.0794, 0.5004, 0.3991], ["Te", "8d", 0.1914, 0.0007, 0.7313]], "relaxed_in": "r²SCAN+rVV10", "before_relaxation": {"source": "a calculated one from the Materials Project", "space_group": "Pnma", "cell": {"a": 12.71, "b": 6.182, "c": 18.993}, "sites": [["Ba", "4c", 0.0548, 0.25, 0.2232], ["Ba", "4c", 0.1764, 0.25, 0.5581], ["U", "4c", 0.2072, 0.25, 0.8767], ["Ti", "4a", 0, 0, 0], ["Te", "4c", 0.1783, 0.25, 0.0402], ["Te", "4c", 0.3601, 0.25, 0.4156], ["Te", "4c", 0.4609, 0.25, 0.6229], ["Te", "8d", 0.0806, 0.5017, 0.3982], ["Te", "8d", 0.1921, 0.0022, 0.733]]}}, "notes_on_the_results": {"notes": ["Through its 10 Te, each Ba shares faces with 2 Ba, 2 U and 2 Ti, edges with 5 Ba and 2 U, and corners with 3 Ba, 1 U and 2 Ti. Through its 8 Te, U shares faces with 4 Ba and 2 Ti, edges with 4 Ba, and corners with 2 Ba, 2 U and 2 Ti. Through its 6 Te, Ti shares faces with 4 Ba, 2 U and 2 Ti, and corners with 4 Ba and 2 U.", "The relaxed crystal is itself among the listed phases, one from the Materials Project, and the Materials Project or the COD lists a sample in its space group.", "The magnetic order is undecided, since the lowest states are too close to rank with confidence."]}, "run_times": {"relaxation_and_ground_state": ["The learned potential PET-OMat, first guess at the structure, which DFT may not use (44 atoms): 11 s on 4 vCPUs (AMD EPYC).", "r²SCAN+rVV10 single point, 18 runs: from 25 s (44 atoms, 6 k-points, spin-polarised) to 8.3 min (44 atoms, 30 k-points, spin-polarised, light settings) on 16 vCPUs, summing to 64 min.", "r²SCAN+rVV10 relaxation (44 atoms, 30 k-points, spin-polarised, 5 steps): 18 min on 16 vCPUs (AMD EPYC).", "r²SCAN+rVV10 relaxation, 2 runs (88 atoms, spin-polarised, 5 steps): 3.6 h (18 k-points) and 5.9 h (45 k-points) on 32 vCPUs (Intel Xeon).", "r²SCAN+rVV10 relaxation, out of memory (88 atoms, 18 k-points, spin-polarised): 11 s on 32 vCPUs (Intel Xeon).", "r²SCAN+rVV10 single point, out of memory (88 atoms, 45 k-points, spin-polarised): 9 s on 32 vCPUs (Intel Xeon).", "r²SCAN+rVV10 single point with band energies (44 atoms, 90 k-points, bands at 70 k-points, spin-polarised): 7.4 min on 16 vCPUs (Intel Xeon).", "r²SCAN+rVV10 single point with density of states (44 atoms, 20 k-points, 160-point k-mesh for the density of states, spin-polarised): 3.8 min on 16 vCPUs (Intel Xeon).", "r²SCAN+rVV10+SOC single point with density of states (44 atoms, 20 k-points, 160-point k-mesh for the density of states): 30 min on 16 vCPUs (Intel Xeon).", "Together these used 338 vCPU-hours."]}}